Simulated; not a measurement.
{"formula": "Sc4MgC2Sb", "space_group": "P-6m2", "property": "Bader charges", "method": {"name": "r²SCAN, with Bader's analysis of the density", "program": "our DFT code", "known_error": "In our tests on over 100 crystals, our DFT code's and VASP's mean charges of an element differed by 0.01 e in the median, and by about 0.3 e at most, in perchlorates, where our DFT code's match a calculation with all the electrons."}, "notes": ["Sites are numbered by element in the order of the structure's list, and are given only where an element's atoms differ by 0.05 e or more.", "A Bader charge is not an oxidation state: in a salt it's usually smaller, and in an alloy it also counts how the atoms share the space.", "Our own script averages the atoms' charges, and gives any maximum of the density on a bond between two like atoms of a non-metal or metalloid to those atoms.", "Electrons between the atoms, as in an electride, count as an atom's unless the density has a maximum there.", "The values leave out spin–orbit coupling."], "caution": "The crystal's structure or ground state is in some doubt; see the notes after the results.", "structure": {"cell": {"a": 3.37, "c": 15.26}, "sites": [["Sc", "2g", 0, 0, 0.3431], ["Sc", "2h", "1/3", "2/3", 0.1847], ["Mg", "1a", 0, 0, 0], ["C", "2i", "2/3", "1/3", 0.2652], ["Sb", "1d", "1/3", "2/3", 0.5]], "relaxed_in": "r²SCAN", "starting_structure": "a calculated one from the Open Quantum Materials Database"}, "values": {"mean_charges_e": {"Sc": 1.57, "Mg": -0.69, "C": -2.29, "Sb": -1.01}, "charges_of_unlike_sites_e": {"Sc1": 1.64, "Sc2": 1.5}, "mean_basin_volumes_Å3": {"Sc": 11.9, "Mg": 33.8, "C": 18.6, "Sb": 31.5}}, "ground_state": {"method": "r²SCAN", "program": "our DFT code", "energy_above_hull_meV_per_atom": 63, "magnetic_order": "antiferromagnetic"}, "notes_on_the_results": {"notes": ["The remaining notes are on the crystal's structure and ground state.", "Only some starts reach its moments, and DFT often gives such a metal moments that the real one lacks, so this one's may not be real."]}, "run_times": {"this_property": ["Our DFT code, r²SCAN single point with Bader charges (8 atoms, 900 k-points, spin-polarised): 45 s on 16 vCPUs (AMD EPYC)."]}}